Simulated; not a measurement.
{"title": "A matched pair for the selective deposition of Mo: MoO₂Cl₂, with BuSH as the inhibitor, on Mo(110) and on Ta₂O₅", "precursor": "MoO₂Cl₂ [dichlorodioxomolybdenum]", "inhibitor": "BuSH [butanethiol]", "co-reactant": "H₂ [hydrogen]", "series": ["Selective deposition: MoO₂Cl₂ [dichlorodioxomolybdenum], after each inhibitor, on two surfaces. The first is bare Mo(110), and the second is amorphous Ta₂O₅ with 4.7 OH per nm²", "Selective deposition: MoO₂Cl₂ [dichlorodioxomolybdenum], after BuSH [butanethiol], on two surfaces. The first is bare Mo(110), and the second is each member in turn"], "method": "Plane-wave PAW DFT, on periodic slabs. Learned potentials quenched any glass and proposed the poses and paths, and r²SCAN+rVV10 refined the lowest, so it gives the structures, bond lengths and charges. The other functionals' energies are single points on those structures, with hybrids only where the slab has a gap. A lower pose or path may exist, and only a few sorts of first reaction were searched. On a layer those were up to three sorts at what is left of the surface, and one attack on the inhibitor.", "known_errors": "Such calculations failed our test of whether they predict a measured selectivity. A kinetic rule, which we fixed beforehand, turned their energies into a call of growth on one surface, on the other, or with no selectivity. It was right for 22 of 50 published cases (44%), where always saying “no selectivity” is right for 25. Of the 25 selective cases it got 6 and had 3 backwards, and it called 9 of the other 25 selective. Where all the functionals agreed it was right for 19 of 38. On 24 further cases it got 11, as does that same guess. This tests the slabs, the energies and that rule together, and says nothing of any one energy's accuracy. The simpler comparisons of rates that are given here weren't tested themselves, and neither they nor the methods' agreement should be read as a forecast of whether or where a film grows. Each surface is one small, ideal patch, which is taken to stay as it is. A rate is that of the most reactive site that was found, however scarce, so a face with few such sites can seem as reactive as one with many. Steps, grain boundaries, dirt, later reactions, the precursor's decomposition in the gas and the growth of nuclei are left out, so a ratio of first steps' rates isn't a film's selectivity. This method's transition states missed our check against measurements: r²SCAN+rVV10 put 18 of 19, mostly of small molecules on silicon and metals, lower against the gas than experiments do, and was off by 0.38 eV on average (76% of their mean size, or 3.7 decades in a rate at 250 °C), and rev-vdW-DF2 by 0.30 eV (59%). A second check judged r²SCAN+rVV10's mean errors by pass marks that we fixed beforehand. Its measurements are mostly of small molecules, and its desorptions mostly of weakly bound ones, near 200 K. The 55 free-energy barriers to desorption from metals were 22% off, mostly too high, which passes, but is no better than guessing one value for all (rev-vdW-DF2 was 30% off, mostly too low, and misses). Without Au and Ag r²SCAN+rVV10's error is 32%, which would miss. The 31 on bare oxides and graphite were 18% off, which passes (rev-vdW-DF2 was 29% off, and misses). The 20 prefactors of desorption were 1.5 decades off, mostly too high, which only just passes, but is no better than guessing one value for all. The 16 free-energy barriers to a first reaction on metals were 26% off, mostly too low, which misses (rev-vdW-DF2 was 26% off, mostly too low, and misses). The 14 free-energy barriers to a layer's decomposition on metals were 51% off, mostly too high, which misses, and is no better than guessing one value for all (rev-vdW-DF2 was 50% off, and misses). The worst was four times too high, in a perfect layer that left its fragments no free site, and 3 more layers gave no value. The 10 chances that a precursor reacts at a collision were 4.2 decades off, too high in 8, which misses, and is no better than guessing one value for all (rev-vdW-DF2 was 4.0 decades off, too high in 8, and misses). About half of those references are our estimates from the dose that saturates a face, whereas the calculation is for its best site. The 12 chances that H₂ or CH₄ reacts at a collision with a metal were 1.6 decades off, too high in 12, which passes (rev-vdW-DF2 was 1.0 decades off, too high in 10, and passes). The 43 full layers' densities were 27% off, which misses. On metals the outcome was right for 42 of 43 molecules that react on heating, and 18 of 27 that leave whole, which misses. Another 5 of its slowest cases hadn't ended. No rate was checked for a precursor of Mo, Ru or Hf, on a native oxide, or for any precursor on a layer. The Ta₂O₅ slab isn't in its lowest form. The values here count from the slab as it was prepared, unless they say otherwise.", "definitions": "Energies are electronic ones, in eV, with no zero-point term. A binding energy, a top and a reaction energy count from the surface and the molecule apart, and are negative where they lie lower. A reaction's top is its highest saddle, or what stands in for one, and its products may lie higher still. Its barrier is that top above the whole molecule's bound state, as it's given. No barrier was searched between that state and the gas or a path's start, so the desorption barrier is taken as the binding's size. A reaction's values are those of the site where its path was followed, and its product may lie lower at another. A table of the fastest reaction's rates takes each method's own fastest at each temperature. Where an earlier saddle is given, though, it does lie between the gas and the bound state, and the top is the highest after it. But on a layer each reaction's way in from the gas was followed too, and gives the top where it's the harder step. A layer's loss counts from the intact layer, with any co-reactant apart. It's that of one of the better-held molecules, so a weaker one may go sooner, and the last ones later. A method that has no value for it is given r²SCAN+rVV10's in the fates. Those and the uptakes are a freshly dosed layer's, before any co-reactant. A star marks what is bound to the surface, and ·H a molecule or ligand that has taken up a hydrogen.", "rates": {"about": "Rates are by transition-state theory, from each named method's energies on r²SCAN+rVV10's structures, with a value for each temperature. The spread is the range of the methods' logarithms. rev-vdW-DF2 and optB88-vdW are close kin, so their agreement shows little. Gases are ideal, with their translation, rigid rotation, symmetry number and spin. Calculated vibrations are r²SCAN+rVV10's harmonic ones, of the whole molecule and of the surface's light atoms that it engages. A small imaginary one counts as real, and any under 50 cm⁻¹ is raised to that. Vibrations from the clean face are r²SCAN+rVV10's harmonic ones for the same sort of state without the inhibitor, so they leave out any entropy that crowding takes. Estimated vibrations come from a rule of ours, which turns a gas's rigid motions into soft vibrations and is fitted to calculated ones, so their prefactors are only typical ones. On 919 calculated states, most of them outside that fit, it misses the free energy's thermal part by 12% on average (about 13-fold in a rate at 280 °C), and by far more with bulky ligands, so it's shifted to match a like calculated state where there is one. Every site is taken to cover 0.2 nm², to match the calculated one, to ignore its neighbours and to trap each molecule that strikes it while it's empty. Desorption follows from that by detailed balance. Where an earlier saddle lies between the gas and the bound molecule, desorption has to cross that too. “At once” marks a constant over kT/h, about 10¹³ s⁻¹, where this theory fails and no spread is given. A reaction's rate is how fast an unreacted site is converted for good, if that were its only reaction. A product can fall back until its by-product leaves, or until a further step uses it up, which is assumed to take a second. Only the time that a site spends unreacted is counted, unless a reaction's note says otherwise, so a rate can exceed that step's. A reaction with no barrier, whose product lies below the bound molecule, is taken straight from the gas, with no wait as that molecule, so its rate is an upper limit. A layer's group that leaves as a molecule counts as lost only once it's in the gas. An H atom that splits off an arriving molecule on a metal is assumed not to return. The rate includes the wait for a molecule, so it can't exceed the collisions, and methods that all reach that limit may still differ on the barrier. Tunnelling, other conformers and a weakly bound molecule's free gliding are left out, so the spread isn't the whole error. These are single steps on an ideal face, and not rates of growth.", "celsius": [250, 400, 550], "pressures_Pa": {"inhibitor": 100, "co-reactant": 100}}, "surfaces": {"Mo(110)": {"is": "bare Mo(110)", "work_function_eV": {"r²SCAN+rVV10": 4.74}}, "Ta₂O₅": {"is": "amorphous Ta₂O₅ with 4.7 OH per nm²", "note": "This is one patch of 1.3 nm² of one glass, whose sites differ from each other and from other patches'.", "slab's_band_edges_from_the_vacuum_eV": {"r²SCAN+rVV10": {"highest_filled": -6.63, "lowest_empty": -2.87}, "HSE06-D3(BJ)": {"highest_filled": -7.41, "lowest_empty": -2.54}}}}, "precursor_on_the_clean_surfaces": {"Mo(110)": {"doubts": ["Some of these results are doubtful; see the notes after them."], "whole_molecule": {"held_by": "4 bonds between its Mo and the face's Mo, 4 bonds between its O and the face's Mo and 5 bonds between its Cl and the face's Mo", "shortest_distances_Å": {"its Mo to the face's Mo": 2.39, "its O to the face's Mo": 1.91, "its Cl to the face's Mo": 2.51}, "its_most_stretched_bond": "Mo–Cl, by 27%", "bader_charge_of_the_bound_molecule_e": -2.42, "binding_energy_eV": {"r²SCAN+rVV10": -5.06, "rev-vdW-DF2": -4.54, "optB88-vdW": -4.52, "spread": "0.54 eV (11%)"}, "vibrations": "calculated"}, "fastest_reaction_by_r²SCAN+rVV10_at_400_C": {"equation": "MoO₂Cl₂ → MoO₂Cl* + Cl*", "doubts": ["Some of these results are doubtful; see the notes after them."], "sort": "scission of its Mo–Cl bond", "bader_charge_of_the_gas's_atoms_at_its_end_e": -2.71, "vibrations": "calculated", "notes_on_the_results": {"doubts": ["No barrier was found on the path to its product, so its rate is an upper limit.", "Its reaction energy is that of a lower form of the product, to which no way was calculated."]}}, "other_reactions": [{"equation": "MoO₂Cl₂ → MoOCl* + O* + Cl*, in which further bonds part too", "doubts": ["Some of these results are doubtful; see the notes after them."], "notes_on_the_results": {"doubts": ["Another proposed path, which might be lower, came to nothing in DFT.", "One of its bonds parts where no saddle was located, so its saddle is that of another stage.", "Bonds other than its own changed too, and the energies include that."]}}], "notes_on_the_results": {"doubts": ["The bound molecule has a bond far longer than in the gas (Mo–Cl, by 27%), so it's only loosely called whole.", "The single point of the bound molecule has a force of 0.18 eV/Å, where the run that made its structure had 0.02. That run had no spin, and the single point has moments."]}}}, "inhibitor_on_the_clean_surfaces": {"Mo(110)": {"whole_molecule": {"held_by": "2 bonds between its S and the face's Mo", "shortest_distances_Å": {"its S to the face's Mo": 2.42}, "bader_charge_of_the_bound_molecule_e": -0.24, "binding_energy_eV": {"r²SCAN+rVV10": -2.05, "rev-vdW-DF2": -1.85, "optB88-vdW": -1.84, "spread": "0.21 eV (10%)"}, "vibrations": "calculated", "desorption": {"log10_prefactor_per_second_at_400_C": 17.8, "log10_rate_constant_per_second": {"r²SCAN+rVV10": [-0.9, 3.3, 5.9], "rev-vdW-DF2": [1.0, 4.8, 7.1], "optB88-vdW": [1.1, 4.9, 7.2], "spread": [2.0, 1.6, 1.3]}}}, "fastest_reaction_by_r²SCAN+rVV10_at_400_C": {"equation": "BuSH → C₄H₉S* + H*", "sort": "a reaction in which its S–H bond parts", "lengths_at_its_top_Å": {"S–H, parting": 1.41}, "bader_charge_of_the_gas's_atoms_at_its_end_e": -1.1, "vibrations": "calculated and estimated", "log10_prefactor_per_second_at_400_C": 12.4}, "other_reactions": [{"equation": "BuSH → SBu* + H*, by S–H scission"}, {"equation": "BuSH → C₄H₉S* + H*, by C–H scission"}]}, "Ta₂O₅": {"cell": "1.27 nm², 102 atoms before the gas, 1×1 k-points and 540 eV", "whole_molecule": {"held_by": "1 bond between its S and the face's Ta", "shortest_distances_Å": {"its S to the face's Ta": 2.76}, "bader_charge_of_the_bound_molecule_e": 0.12, "binding_energy_eV": {"r²SCAN+rVV10": -1.26, "rev-vdW-DF2": -1.14, "optB88-vdW": -1.41, "HSE06-D3(BJ)": -1.38, "ωB97M-V": -1.31, "spread": "0.27 eV (21%)"}, "vibrations": "calculated", "desorption": {"log10_prefactor_per_second_at_400_C": 17.9, "log10_rate_constant_per_second": {"r²SCAN+rVV10": [7.2, 9.7, 11.1], "rev-vdW-DF2": [8.4, 10.5, 11.9], "optB88-vdW": [5.8, 8.5, 10.2], "HSE06-D3(BJ)": [6.1, 8.8, 10.4], "ωB97M-V": [6.7, 9.2, 10.8], "spread": [2.6, 2.0, 1.7]}}}, "fastest_reaction_by_r²SCAN+rVV10_at_400_C": {"equation": "OH* + BuSH → SBu* + H₂O", "doubts": ["Some of these results are doubtful; see the notes after them."], "sort": "condensation of its S–H with the face's O–H group", "lengths_at_its_top_Å": {"S–H, parting": 1.59, "H–O, forming": 1.26, "Ta–S, forming": 2.63}, "desorption_barrier_of_the_by_product_eV": {"r²SCAN+rVV10": 0.76, "rev-vdW-DF2": 0.66, "optB88-vdW": 0.74, "HSE06-D3(BJ)": 0.69, "ωB97M-V": 0.78, "spread": "0.12 eV (16%)"}, "vibrations": "calculated", "log10_prefactor_per_second_at_400_C": 12.3, "notes_on_the_results": {"doubts": ["Another proposed path, which might be lower, came to nothing in DFT.", "A path with a saddle 0.34 eV lower was passed over, for its poorer product or its other stages."]}}, "other_reactions": [{"equation": "BuSH → SBu* + H*, by S–H scission", "r²SCAN+rVV10": {"reaction_energy_eV": -0.71}, "notes_on_the_results": {"doubts": ["At 400 °C its product mostly falls back."]}}]}}, "inhibitor_layers": {"Mo(110)": {"form": "a layer of C₄H₉S from BuSH, held by S–Mo bonds (BuSH → C₄H₉S* + ½ H₂)", "molecules_in_the_cell": 9, "molecules_per_nm2": 5.9, "height_Å": 7.8, "bonds_to_the_face": {"S–Mo": {"for_each_molecule": 3.0, "mean_Å": 2.52}}, "share_of_the_face_hidden_from_above": 1.0, "widest_opening_from_above_Å": 0.0, "widest_opening_with_one_missing_Å": 0.5, "energy_of_adding_the_first_eV": {"r²SCAN+rVV10": -3.02, "rev-vdW-DF2": -2.81, "optB88-vdW": -2.8, "spread": "0.22 eV (7%)"}, "loss_by_heat": {"equation": "C₄H₉S* → C₄H₉* + S*", "doubts": ["Some of these results are doubtful; see the notes after them."], "vibrations": "calculated and estimated", "notes_on_the_results": {"doubts": ["By r²SCAN+rVV10 at 400 °C its product mostly falls back, so its rate of crossing is an upper limit on its decomposing by this path.", "In C₄H₉S* → C₄H₉* + S* nothing was followed to the gas. Its products were reached by no joined path, and may still lie far above their lowest places. So the molecule may decompose nearly as fast as it crosses that top.", "Its reaction energy is that of a lower form of the product, to which no way was calculated.", "The layer is crowded, in that its weakest molecule gains 0.7 eV less than a lone one in r²SCAN+rVV10. Any one molecule's loss can relieve that, so a fast loss may only thin the layer."]}}, "loss_by_H₂": {"equation": "C₄H₉S* + H₂ → BuSH + H*", "doubts": ["Some of these results are doubtful; see the notes after them."], "reaction_energy_with_the_by_product_in_the_gas_eV": {"r²SCAN+rVV10": 1.88, "rev-vdW-DF2": 1.78, "optB88-vdW": 2.0, "spread": "0.22 eV (12%)"}, "vibrations": "calculated", "log10_rate_per_molecule_per_second": {"r²SCAN+rVV10": [-10.2, -4.6, -2.1], "rev-vdW-DF2": [-7.8, -3.8, -1.6], "optB88-vdW": [-9.7, -5.4, -2.9], "spread": [2.4, 1.6, 1.3]}, "notes_on_the_results": {"doubts": ["Its saddle is that of one stage of the reaction, and wasn't joined to the reactants and the product, so a higher one may lie on the way.", "The saddle relaxes back to a split H₂, whose energy is known only in r²SCAN+rVV10. The other methods' rates shift that by their median difference in 35 like losses on this face.", "This is of H₂'s binding. No bound state of the whole molecule was found.", "The layer is crowded, in that its weakest molecule gains 0.7 eV less than a lone one in r²SCAN+rVV10. Any one molecule's loss can relieve that, so a fast loss may only thin the layer."]}}}, "Ta₂O₅": {"form": "a layer of C₄H₉S from BuSH, held by S–Ta bonds, in place of some of the face's OH (BuSH + OH* → C₄H₉S* + H₂O)", "molecules_in_the_cell": 4, "molecules_per_nm2": 3.1, "height_Å": 3.6, "bonds_to_the_face": {"S–Ta": {"for_each_molecule": 1.2, "mean_Å": 2.51}}, "share_of_the_face_hidden_from_above": 0.87, "widest_opening_from_above_Å": 2.2, "widest_opening_with_one_missing_Å": 3.6, "face's_protons_left_in_the_cell": {"O–H": 2}, "energy_of_adding_the_first_eV": {"r²SCAN+rVV10": -0.2, "rev-vdW-DF2": -0.18, "optB88-vdW": -0.34, "HSE06-D3(BJ)": -0.5, "ωB97M-V": -0.22, "spread": "0.32 eV (160%)"}, "loss_by_heat": {"equation": "C₄H₉S* → C₄H₈ + S* + H*", "vibrations": "calculated"}, "loss_by_H₂": {"equation": "C₄H₉S* + H₂ → BuSH + H*", "vibrations": "calculated", "log10_rate_per_molecule_per_second": {"r²SCAN+rVV10": [-7.6, -5.2, -3.6], "rev-vdW-DF2": [-8.1, -5.5, -3.9], "optB88-vdW": [-8.4, -5.7, -4.0], "HSE06-D3(BJ)": [-8.0, -5.5, -3.9], "ωB97M-V": [-8.6, -5.9]}}, "notes_on_the_results": {"doubts": ["At 200 °C, with the inhibitor at 100 Pa and what it gives off at 0.1 Pa, this layer's free energy is about 0.3 eV a cell above that of a layer of 2 molecules, by r²SCAN+rVV10 and a lone molecule's thermal terms. So it would fill only with more of the inhibitor, or less of that gas."]}}}, "precursor_on_a_full_layer": {"Ta₂O₅": {"note": "These take the layer as given, though r²SCAN+rVV10 doesn't show it to stay at 550 °C.", "cell": "1.27 nm², with 150 atoms in the slab and its layer, 1×1 k-points and a cutoff of 540 eV", "doubts": ["Some of these results are doubtful; see the notes after them."], "not_searched": ["The products of addition of the face's O–H to its oxo ligand didn't keep their bonds as DFT relaxed them."], "whole_molecule": {"held_by": "bonding of its Mo to an inhibitor's S, hydrogen bonding of its Cl to the face's H and hydrogen bonding of its O to the face's H", "shortest_distances_Å": {"its O to the face's H": 1.92, "its Cl to the face's H": 2.13, "its Mo to an inhibitor's S": 2.51}, "height_of_its_Mo_above_the_undisturbed_layer's_highest_heavy_atom_Å": -1.6, "bader_charge_of_the_bound_molecule_e": -0.33, "binding_energy_eV": {"r²SCAN+rVV10": -0.99, "rev-vdW-DF2": -0.74, "optB88-vdW": -0.92, "HSE06-D3(BJ)": -1.14, "ωB97M-V": -1.01, "spread": "0.40 eV (40%)"}, "vibrations": "estimated", "desorption": {"log10_prefactor_per_second_at_400_C": 18.8, "log10_rate_constant_per_second": {"r²SCAN+rVV10": [9.5, 11.6, 12.9], "rev-vdW-DF2": [11.8, "at once", "at once"], "optB88-vdW": [10.1, 12.1, "at once"], "HSE06-D3(BJ)": [8.0, 10.4, 12.0], "ωB97M-V": [9.2, 11.4, 12.7], "spread": [3.8, null, null]}}}, "fastest_reaction_by_r²SCAN+rVV10_at_400_C": {"equation": "[C₄H₉S]* + MoO₂Cl₂ → Cl* + [C₄H₉S]MoO₂Cl, where the inhibitor's group is in square brackets", "doubts": ["Some of these results are doubtful; see the notes after them."], "sort": "an attack at the S that anchors the inhibitor, with a ligand going to the face's Ta", "lengths_at_its_top_Å": {"Mo–Cl, parting": 2.59, "Mo–S, forming": 2.36, "Cl–Ta, forming": 3.09}, "desorption_barrier_of_the_by_product_eV": {"r²SCAN+rVV10": 1.16, "rev-vdW-DF2": 1.04, "optB88-vdW": 1.37, "HSE06-D3(BJ)": 1.43, "ωB97M-V": 1.21, "spread": "0.39 eV (34%)"}, "vibrations": "estimated", "log10_prefactor_per_second_at_400_C": 13.2, "notes_on_the_results": {"doubts": ["Its saddle is so flat that the precursor's and the reacting atoms' vibrations show no unstable mode, so it may be only a shoulder.", "Other bonds changed too, or an inhibitor was pushed up, and the energies include that."]}}, "other_reactions": [{"equation": "O–H* + MoO₂Cl₂ → O–MoO₂Cl* + HCl", "doubts": ["Some of these results are doubtful; see the notes after them."], "notes_on_the_results": {"doubts": ["Other bonds changed too, or an inhibitor was pushed up, and the energies include that."]}}], "notes_on_the_results": {"doubts": ["Other bonds changed too, or an inhibitor was pushed up, and the energies include that."]}}}, "precursor_on_a_layer_with_one_molecule_missing": {"Mo(110)": {"note": "These take the layer as given, though r²SCAN+rVV10 doesn't show it to stay at 250 or 400 or 550 °C.", "cell": "1.54 nm², with 200 atoms in the slab and its layer, 2×2 k-points and a cutoff of 540 eV", "doubts": ["Some of these results are doubtful; see the notes after them."], "not_searched": ["The products of scission of its Mo–Cl bond didn't keep their bonds as DFT relaxed them."], "whole_molecule": {"held_by": "the charge that it has traded with the surface, with no bond or hydrogen bond, going by distances", "shortest_distances_Å": {"its Mo to an inhibitor's H": 3.21}, "height_of_its_Mo_above_the_undisturbed_layer's_highest_heavy_atom_Å": 1.0, "bader_charge_of_the_bound_molecule_e": -0.6, "binding_energy_eV": {"r²SCAN+rVV10": -1.08, "rev-vdW-DF2": -0.75, "optB88-vdW": -0.92, "spread": "0.33 eV (31%)"}, "vibrations": "estimated", "desorption": {"log10_prefactor_per_second_at_400_C": 16.4, "log10_rate_constant_per_second": {"r²SCAN+rVV10": [7.4, 9.4, 10.7], "rev-vdW-DF2": [10.6, 11.9, 12.7], "optB88-vdW": [8.9, 10.6, 11.6], "spread": [3.2, 2.5, 2.0]}}}, "notes_on_the_results": {"doubts": ["The whole precursor binds more strongly once it has entered between the inhibitors, which is listed as a reaction.", "The bound precursor is partly or wholly an ion, with no bond to the face or the layer. Such ions repel, so this binding holds only for about one to a cell, and doesn't show that they would fill the sites. No hybrid checked that transfer of charge, which semilocal functionals tend to overstate."]}}, "Ta₂O₅": {"note": "These take the layer as given, though r²SCAN+rVV10 doesn't show it to stay at 550 °C.", "cell": "1.27 nm², with 138 atoms in the slab and its layer, 1×1 k-points and a cutoff of 540 eV", "doubts": ["Some of these results are doubtful; see the notes after them."], "not_searched": ["The products of addition of the face's O–H to its oxo ligand didn't keep their bonds as DFT relaxed them."], "whole_molecule": {"held_by": "bonding of its Mo to the face's O and hydrogen bonding of its O to the face's H", "shortest_distances_Å": {"its O to the face's H": 1.6, "its Mo to the face's O": 2.22}, "height_of_its_Mo_above_the_undisturbed_layer's_highest_heavy_atom_Å": -3.8, "bader_charge_of_the_bound_molecule_e": -0.14, "binding_energy_eV": {"r²SCAN+rVV10": -0.98, "rev-vdW-DF2": -0.72, "optB88-vdW": -0.99}, "vibrations": "estimated", "desorption": {"log10_prefactor_per_second_at_400_C": 17.6, "log10_rate_constant_per_second": {"r²SCAN+rVV10": [8.0, 10.2, 11.5], "rev-vdW-DF2": [10.6, 12.1, 13.1], "optB88-vdW": [8.0, 10.1, 11.5], "HSE06-D3(BJ)": [6.7, 9.1, 10.6], "spread": [3.9, 3.0, 2.5]}}}, "fastest_reaction_by_r²SCAN+rVV10_at_400_C": {"equation": "[C₄H₉S]* + MoO₂Cl₂ → Cl* + [C₄H₉S]MoO₂Cl, where the inhibitor's group is in square brackets", "sort": "an attack at the S that anchors the inhibitor, with a ligand going to the face's Ta", "lengths_at_its_top_Å": {"Mo–Cl, parting": 2.36, "Mo–S, forming": 2.62, "Cl–Ta, forming": 3.71}, "desorption_barrier_of_the_by_product_eV": {"rev-vdW-DF2": 0.88, "optB88-vdW": 1.24, "HSE06-D3(BJ)": 1.35}, "vibrations": "calculated and estimated", "log10_prefactor_per_second_at_400_C": 12.9}, "other_reactions": [{"equation": "O–H* + MoO₂Cl₂ → O–MoO₂Cl* + HCl", "doubts": ["Some of these results are doubtful; see the notes after them."], "notes_on_the_results": {"doubts": ["Its saddle wasn't followed down to the reactants and the products."]}}], "notes_on_the_results": {"doubts": ["D3's coefficients for Mo switch near these structures, by a step of about 0.12 eV for each such atom, so HSE06-D3(BJ)'s values are less sure."]}}}, "run_times": {"about": "Measured hours of all the calculations that this pair draws on, most of which other records share. A card is a GPU.", "programs": ["dft", "dft", "PET-MAD-S 1.6.0", "dft-python", "simple-dftd3 1.7"], "r²SCAN+rVV10": {"core_hours": 2161.66}, "rev-vdW-DF2": {"core_hours": 272.11}, "optB88-vdW": {"core_hours": 310.06}, "HSE06-D3(BJ)": {"core_hours": 14.72, "card_hours": 0.3}, "ωB97M-V": {"core_hours": 37.13, "card_hours": 0.6}, "searches, and other runs": {"core_hours": 959.16, "card_hours": 0.35}}}